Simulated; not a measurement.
{"title": "Selective deposition: MoCl₅ [molybdenum pentachloride] on a layer of the inhibitor phenol on bare Mo(110)", "layer": {"each_molecule_binds_by": "phenol → C₆H₅O* + ½ H₂", "molecules_in_the_full_cell": 4, "molecules_per_nm2": 2.6, "note": "The layer is taken as given here, whether or not it would form and last at a process's temperature."}, "notation": "A star marks what is bound to the surface, and an inhibitor's group is written as its formula in square brackets.", "series": [{"series": "Selective deposition: MoCl₅ [molybdenum pentachloride] on a layer of phenol on each surface", "what_changes": "the surface"}, {"series": "Selective deposition: each precursor on a layer of phenol on bare Mo(110)", "what_changes": "the precursor"}, {"series": "Selective deposition: MoCl₅ [molybdenum pentachloride] on a layer of each inhibitor on bare Mo(110)", "what_changes": "the inhibitor"}], "method": {"slab": "The slab was cut from the bulk crystal, with 4 atomic layers. The lowest 2 are held at the bulk's places. Its pattern was then repeated in a wider cell. Learned potentials proposed the layer's packing. For this record DFT relaxed all but the 44 held atoms of the slab's 136 (Mo₈₈C₂₄H₂₀O₄), in a periodic cell of 12.96 by 13.34 Å at 117° (1.54 nm²) that is 27.5 Å high. Those atoms and that height are the full layer's.", "dft": "Plane-wave PAW DFT, with a cutoff of 540 eV (around which the plane waves fade out), a 2×2 mesh of k-points shifted from Γ by 0.5 and 0.5 of a step, Gaussian smearing of 0.2 eV and a dipole correction. Each gas is one molecule in a box, at the same cutoff. Structures were converged on r²SCAN+rVV10's own forces, to 0.05 eV/Å, or at worst 0.1, unless a doubt says otherwise, by our optimiser, in which a learned potential only chooses the next point. Each energy is then a single point with a search for lower electronic states, magnetic ones included. The values in optB88-vdW and rev-vdW-DF2 are such single points on r²SCAN+rVV10's structures, and not those methods' own minima or saddles.", "search": "The structures were proposed by the potential PET-MAD (PET-MAD-S 1.6, learned from r²SCAN without spin), with D3(BJ) added. For binding, the whole precursor was dropped on the layer from up to 32 starts, and the lowest were briefly annealed with the layer. A reaction's own start counts as bound too, unless the potential's way in to it has a hump that would hinder it. A lower start behind such a hump is noted, or listed as a reaction if it binds by over 1.8 eV. Each search's energies count from the lowest, in DFT, of a few forms of the layer alone, among them any lower one that it had itself made. These reactions were searched, unless a note says otherwise: the sort that is fastest on the clean face and up to two others, at the roomiest places that the layer leaves, and the likeliest of a few sorts of attack on the inhibitor. For each, the precursor was lowered into the layer from up to 32 starts, held with its bonds half made, and annealed. The lowest structures were climbed to saddles, or scanned along those bonds. Where the top was low, the precursor was also drawn back out by stages, to look for a higher point on its way in. DFT then converged the best path's top and its products, but didn't follow the path between them. A saddle has a negative curvature in DFT along the reacting bonds, and may have soft unstable motions besides. Where none was reached, the top is a structure that springs held, without the springs' energy, which can lie above or below the true saddle. Where the way in has a top too, the values are for the one whose free energy at 500 K is estimated to be higher, and each rate takes whichever is higher by its own method and temperature. A second learned potential also annealed some of the best structures, and its structure is used where DFT found that clearly lower. A lower pose or path, or another reaction altogether, may exist.", "states": "All of these are r²SCAN+rVV10's, unless a key names another method. An atom's number is its place in the cell, and a bonded neighbour is any atom within about 1.3 times the sum of the covalent radii, which at a saddle can be a mere contact. Energies count from the surface before the step, with any arriving gas far away. Atoms' moments are Hirshfeld's. The dipole is the whole cell's, and is positive where its positive end is on top. The room above a site is the mean distance to the inhibitors' nearest heavy atom from points 1.5, 3 and 4.5 Å above it, each counted up to 6 Å. Positions are those of the precursor and the atoms that hold it, with the vacuum along +z.", "rates": "Rates are by transition-state theory, from each named method's energies on r²SCAN+rVV10's structures, with a value for each temperature. The spread is the range of the methods' logarithms. rev-vdW-DF2 and optB88-vdW are close kin, so their agreement shows little. Gases are ideal, with their translation, rigid rotation, symmetry number and spin. Vibrations from the clean face are r²SCAN+rVV10's harmonic ones for the same sort of state without the inhibitor, so they leave out any entropy that crowding takes. Estimated vibrations come from a rule of ours, which turns a gas's rigid motions into soft vibrations and is fitted to calculated ones, so their prefactors are only typical ones. On 919 calculated states, most of them outside that fit, it misses the free energy's thermal part by 12% on average (about 13-fold in a rate at 280 °C), and by far more with bulky ligands, so it's shifted to match a like calculated state where there is one. Every site is taken to cover 0.2 nm², to match the calculated one, to ignore its neighbours and to trap each molecule that strikes it while it's empty. Desorption follows from that by detailed balance. “At once” marks a constant over kT/h, about 10¹³ s⁻¹, where this theory fails and no spread is given. A reaction's rate is how fast an unreacted site is converted for good, if that were its only reaction. A product can fall back until its by-product leaves, or until a further step uses it up, which is assumed to take a second. Only the time that a site spends unreacted is counted, so a rate can exceed that step's. The rate includes the wait for a molecule, so it can't exceed the collisions, and methods that all reach that limit may still differ on the barrier. Tunnelling, other conformers and a weakly bound molecule's free gliding are left out, so the spread isn't the whole error. These are single steps on an ideal face, and not rates of growth."}, "known_errors": ["This method's transition states missed our check against measurements: r²SCAN+rVV10 put 18 of 19, mostly of small molecules on silicon and metals, lower against the gas than experiments do, and was off by 0.38 eV on average (76% of their mean size, or 3.7 decades in a rate at 250 °C), and rev-vdW-DF2 by 0.30 eV (59%). A second check judged r²SCAN+rVV10's mean errors by pass marks that we fixed beforehand. Its measurements are mostly of small molecules, and its desorptions mostly of weakly bound ones, near 200 K. The 55 free-energy barriers to desorption from metals were 22% off, mostly too high, which passes, but is no better than guessing one value for all (rev-vdW-DF2 was 30% off, mostly too low, and misses). Without Au and Ag r²SCAN+rVV10's error is 32%, which would miss. The 31 on bare oxides and graphite were 18% off, which passes (rev-vdW-DF2 was 29% off, and misses). The 20 prefactors of desorption were 1.5 decades off, mostly too high, which only just passes, but is no better than guessing one value for all. The 16 free-energy barriers to a first reaction on metals were 26% off, mostly too low, which misses (rev-vdW-DF2 was 26% off, mostly too low, and misses). The 14 free-energy barriers to a layer's decomposition on metals were 51% off, mostly too high, which misses, and is no better than guessing one value for all (rev-vdW-DF2 was 50% off, and misses). The worst was four times too high, in a perfect layer that left its fragments no free site, and 3 more layers gave no value. The 10 chances that a precursor reacts at a collision were 4.2 decades off, too high in 8, which misses, and is no better than guessing one value for all (rev-vdW-DF2 was 4.0 decades off, too high in 8, and misses). About half of those references are our estimates from the dose that saturates a face, whereas the calculation is for its best site. The 12 chances that H₂ or CH₄ reacts at a collision with a metal were 1.6 decades off, too high in 12, which passes (rev-vdW-DF2 was 1.0 decades off, too high in 10, and passes). The 43 full layers' densities were 27% off, which misses. On metals the outcome was right for 42 of 43 molecules that react on heating, and 18 of 27 that leave whole, which misses. Another 5 of its slowest cases hadn't ended. No rate was checked for a precursor of Mo, Ru or Hf, on a native oxide, or for any precursor on a layer.", "The layer is one packing in a small periodic cell, on an ideal slab, and a missing molecule repeats in every cell. A real layer has a range of gaps, and boundaries and dirt, and can spread aside to make room. A co-reactant can also change it, as by hydrolysing a silane's remaining ligands. So these numbers don't say whether a real film grows. No barrier in a layer has been checked against a measurement.", "Forty cases on layers were searched again, from another seed and with twice the effort. In r²SCAN+rVV10, 76 bound states moved by 0.06 eV on average (5% of the binding), and three were lower by 0.2 to 0.9 eV. 126 reactions' tops moved by 0.15 eV (13% of their mean distance from the gas's level): 12 were lower by 0.2 to 1.3 eV, and 14 higher by 0.2 to 1.0. So the fastest rate at 250 °C moved over a hundredfold on 17 of 75 faces. Both searches share their potentials and their rules for sites, and can miss the same path.", "Outside the rates, energies are electronic ones, extrapolated to no smearing, with no zero-point, thermal or entropy terms and no spin–orbit coupling. They hold for this slab and coverage, and the slab's size wasn't varied for this case.", "These are calculated steps on ideal slabs, and no forecast of whether or where a film grows, even where the methods agree. A rule that we built on such steps called 22 of 50 published cases of selective deposition rightly (44%), where always saying “no selectivity” gets 25."], "on_the_full_layer": {"the_layer_alone": {"room_above_the_roomiest_site_Å": 2.6, "work_function_eV": 3.68, "dipole_e_Å": 0.98}, "binding": {"doubts": ["Some of these results are doubtful; see the notes after them."], "value": {"quantity": "adsorption energy of the whole precursor, which is negative where it binds", "eV": {"r²SCAN+rVV10": -1.66, "optB88-vdW": -1.43, "rev-vdW-DF2": -1.24}, "agreement": "The slab's 3 methods with dispersion agree on the sign, and span 0.42 eV, or 25% of r²SCAN+rVV10's value."}, "held_by": "the charge that it has traded with the surface, with no bond or hydrogen bond, going by distances", "shortest_distances_Å": {"its Cl to an inhibitor's H": 2.45}, "height_of_its_Mo_above_the_undisturbed_layer's_highest_heavy_atom_Å": 3.6, "bader_charge_of_the_bound_molecule_e": -0.79, "notes_on_the_results": {"doubts": ["The bound precursor is partly or wholly an ion, with no bond to the face or the layer. Such ions repel, so this binding holds only for about one to a cell, and doesn't show that they would fill the sites. No hybrid checked that transfer of charge, which semilocal functionals tend to overstate."]}}, "reactions": [{"sort": "scission of its Mo–Cl bond", "equation": "MoCl₅ → MoCl₄* + Cl*", "outcome": "DFT converged a saddle, which in the learned potential leads from the whole precursor to the products. On the way in between the inhibitors, the potential found no hump that lay above both its own top of the reaction and a level 1.1 eV under the gas.", "values": [{"quantity": "energy of the saddle, from the layer and the gas apart", "eV": {"r²SCAN+rVV10": -1.18, "optB88-vdW": -0.7, "rev-vdW-DF2": -0.57}, "agreement": "The slab's 3 methods with dispersion agree on the sign, and span 0.61 eV, or 52% of r²SCAN+rVV10's value."}, {"quantity": "barrier, from the bound precursor to the saddle", "eV": {"r²SCAN+rVV10": 0.49, "optB88-vdW": 0.73, "rev-vdW-DF2": 0.67}, "agreement": "The slab's 3 methods with dispersion span 0.24 eV, or 49% of r²SCAN+rVV10's value."}, {"quantity": "reaction energy with all the products on the surface, from the layer and the gas apart", "eV": {"r²SCAN+rVV10": -1.26, "optB88-vdW": -0.79, "rev-vdW-DF2": -0.64}, "agreement": "The slab's 3 methods with dispersion agree on the sign, and span 0.62 eV, or 49% of r²SCAN+rVV10's value."}], "states": [{"state": "the reaction's top", "energy_eV": -1.18, "lengths_Å": {"Mo137–Cl139": 2.55, "Cl139–Mo67": 3.1}, "height_of_its_Mo_above_the_undisturbed_layer's_highest_heavy_atom_Å": 3.0, "bonded_neighbours_Å": {"Mo67": "10 Mo at 2.64 to 3.27", "Mo137": "Cl142 2.25, Cl138 2.27, Cl140 2.29, Cl141 2.30, Cl139 2.55", "Cl139": "Mo137 2.55"}, "bader_charges_e": {"Mo67": 0.14, "Mo137": 1.87, "Cl139": -0.66}, "moments_muB": {"cell": 1.98, "Mo67": 0.0, "Mo137": 1.58, "Cl139": 0.05}, "work_function_eV": 5.09, "dipole_e_Å": -0.22}, {"state": "the products on the surface", "energy_eV": -1.26, "lengths_Å": {"Mo137–Cl139": 2.84, "Cl139–Mo67": 2.51}, "height_of_its_Mo_above_the_undisturbed_layer's_highest_heavy_atom_Å": 2.7, "bonded_neighbours_Å": {"Mo67": "Cl139 2.51, 10 Mo at 2.59 to 3.26", "Mo137": "Cl142 2.25, Cl140 2.26, Cl138 2.29, Cl141 2.33, Cl139 2.84", "Cl139": "Mo67 2.51, Mo87 2.76, Mo137 2.84"}, "bader_charges_e": {"Mo67": 0.21, "Mo137": 1.78, "Cl139": -0.67}, "moments_muB": {"cell": 2.25, "Mo67": 0.0, "Mo137": 1.79, "Cl139": 0.02}, "work_function_eV": 4.92, "dipole_e_Å": -0.07}], "positions_Å": {"the reaction's top": "Mo67 6.07 6.55 12.66; Mo137 4.81 7.91 17.87; Cl138 6.47 9.45 17.99; Cl139 5.93 7.21 15.69; Cl140 3.84 8.58 19.84; Cl141 2.89 8.36 16.68; Cl142 5.16 5.79 18.52"}}, {"sort": "an attack at the O that anchors the inhibitor, with a ligand going to the face's Mo", "equation": "[C₆H₅O]* + MoCl₅ → Cl* + [C₆H₅O]MoCl₄*", "outcome": "DFT converged a saddle, which in the learned potential leads from the whole precursor to the products. On the way in between the inhibitors, the potential found no hump that lay above both its own top of the reaction and a level 1.1 eV under the gas.", "values": [{"quantity": "energy of the saddle, from the layer and the gas apart", "eV": {"r²SCAN+rVV10": -0.94, "optB88-vdW": -0.52, "rev-vdW-DF2": -0.37}, "agreement": "The slab's 3 methods with dispersion agree on the sign, and span 0.57 eV, or 61% of r²SCAN+rVV10's value."}, {"quantity": "barrier, from the bound precursor to the saddle", "eV": {"r²SCAN+rVV10": 0.72, "optB88-vdW": 0.91, "rev-vdW-DF2": 0.86}, "agreement": "The slab's 3 methods with dispersion span 0.19 eV, or 26% of r²SCAN+rVV10's value."}, {"quantity": "reaction energy with all the products on the surface, from the layer and the gas apart", "eV": {"r²SCAN+rVV10": -0.97, "optB88-vdW": -0.57, "rev-vdW-DF2": -0.4}, "agreement": "The slab's 3 methods with dispersion agree on the sign, and span 0.57 eV, or 59% of r²SCAN+rVV10's value."}], "states": [{"state": "the reaction's top", "energy_eV": -0.94, "lengths_Å": {"Mo137–O101": 2.25, "Mo137–Cl138": 2.54, "Cl138–Mo67": 3.05}, "height_of_its_Mo_above_the_undisturbed_layer's_highest_heavy_atom_Å": 2.2, "bonded_neighbours_Å": {"Mo67": "10 Mo at 2.67 to 3.21", "O101": "C102 1.37, Mo75 2.19, Mo137 2.25", "Mo137": "O101 2.25, Cl141 2.26, Cl142 2.30, Cl139 2.39, Cl140 2.40, Cl138 2.54", "Cl138": "Mo137 2.54"}, "bader_charges_e": {"Mo67": 0.15, "O101": -1.2, "Mo137": 1.94, "Cl138": -0.63}, "moments_muB": {"cell": 1.99, "Mo67": 0.0, "O101": 0.01, "Mo137": 1.61, "Cl138": 0.03}, "work_function_eV": 5.52, "dipole_e_Å": -0.59}, {"state": "the products on the surface", "energy_eV": -0.97, "lengths_Å": {"Mo137–O101": 1.96, "Mo137–Cl138": 3.72, "Cl138–Mo67": 2.34}, "height_of_its_Mo_above_the_undisturbed_layer's_highest_heavy_atom_Å": 2.5, "bonded_neighbours_Å": {"Mo67": "Cl138 2.34, 10 Mo at 2.69 to 3.23", "O101": "C102 1.35, Mo137 1.96", "Mo137": "O101 1.96, Cl141 2.26, Cl142 2.26, Cl139 2.38, Cl140 2.40", "Cl138": "Mo67 2.34"}, "bader_charges_e": {"Mo67": 0.28, "O101": -1.17, "Mo137": 1.97, "Cl138": -0.59}, "moments_muB": {"cell": 1.99, "Mo67": 0.0, "O101": 0.01, "Mo137": 1.59, "Cl138": 0.0}, "work_function_eV": 5.39, "dipole_e_Å": -0.47}]}], "note_on_the_rates": "They have each molecule wait as the bound ion, whose coverage isn't known. For the gas meeting an empty site, which is an upper limit, the fastest has a log10 rate of -3.1 per site per second at 250 °C in r²SCAN+rVV10.", "rates": {"celsius": [250, 400, 550], "gas_pressure_Pa": 10, "log10_collisions_with_a_site_per_second": [4.1, 4.1, 4.0], "the_whole_molecule": {"vibrations": "estimated", "entropy_of_adsorption_J_per_mol_K_at_400_C_and_1_bar": -172, "desorption": {"log10_prefactor_per_second_at_400_C": 16.8, "arrhenius_activation_energy_eV_at_400_C": {"r²SCAN+rVV10": 1.52, "rev-vdW-DF2": 1.09, "optB88-vdW": 1.28}, "log10_rate_constant_per_second": {"r²SCAN+rVV10": [2.2, 5.5, 7.5], "rev-vdW-DF2": [6.3, 8.7, 10.2], "optB88-vdW": [4.5, 7.2, 9.0], "spread": [4.1, 3.2, 2.7]}}, "log10_share_of_sites_taken_if_it_did_not_react": {"r²SCAN+rVV10": [0.0, -1.4, -3.5], "rev-vdW-DF2": [-2.2, -4.6, -6.1], "optB88-vdW": [-0.5, -3.2, -4.9], "spread": [2.2, 3.2, 2.6]}}, "reactions": [{"equation": "MoCl₅ → MoCl₄* + Cl*", "note": "By r²SCAN+rVV10 at 250 °C its product mostly falls back, so its rate rests on the assumed further step, and would be higher if that is quicker.", "vibrations": "from the clean face and estimated", "over_its_transition_state_from_the_bound_molecule": {"log10_prefactor_per_second_at_400_C": 12.0, "arrhenius_activation_energy_eV_at_400_C": {"r²SCAN+rVV10": 0.54, "rev-vdW-DF2": 0.72, "optB88-vdW": 0.78}, "log10_rate_constant_per_second": {"r²SCAN+rVV10": [6.8, 8.0, 8.7], "rev-vdW-DF2": [5.1, 6.6, 7.6], "optB88-vdW": [4.5, 6.2, 7.2], "spread": [2.3, 1.8, 1.5]}}, "log10_reverse_rate_constant_per_second": {"r²SCAN+rVV10": [11.9, 12.1, 12.3], "rev-vdW-DF2": [12.0, 12.3, 12.4], "optB88-vdW": [11.8, 12.1, 12.3], "spread": [0.2, 0.2, 0.1]}, "log10_rate_of_first_reaching_its_product_per_site_per_second": {"r²SCAN+rVV10": [4.1, 4.1, 4.0], "rev-vdW-DF2": [2.9, 2.0, 1.5], "optB88-vdW": [3.8, 3.0, 2.3], "spread": [1.2, 2.1, 2.5]}, "log10_rate_per_site_per_second_if_it_were_the_only_reaction": {"r²SCAN+rVV10": [-5.0, -5.6, -7.1], "rev-vdW-DF2": [-9.1, -10.2, -10.9], "optB88-vdW": [-7.8, -9.1, -10.0], "spread": [4.1, 4.6, 3.8]}}, {"equation": "[C₆H₅O]* + MoCl₅ → Cl* + [C₆H₅O]MoCl₄*, where the inhibitor's group is in square brackets", "note": "By r²SCAN+rVV10 at 250 °C its product mostly falls back, so its rate rests on the assumed further step, and would be higher if that is quicker.", "vibrations": "estimated", "over_its_transition_state_from_the_bound_molecule": {"log10_prefactor_per_second_at_400_C": 12.0, "log10_rate_constant_per_second": {"r²SCAN+rVV10": [4.6, 6.2, 7.3], "rev-vdW-DF2": [3.2, 5.1, 6.4], "optB88-vdW": [2.7, 4.8, 6.1], "spread": [1.9, 1.4, 1.2]}}, "log10_rate_per_site_per_second_if_it_were_the_only_reaction": {"r²SCAN+rVV10": [-7.9, -7.8, -8.9], "rev-vdW-DF2": [-11.4, -12.0, -12.4], "optB88-vdW": [-9.9, -10.8, -11.4], "spread": [3.5, 4.2, 3.5]}}]}}, "on_the_layer_with_one_molecule_missing": {"the_layer_alone": {"room_above_the_roomiest_site_Å": 3.9, "work_function_eV": 3.91, "dipole_e_Å": 0.8}, "binding": {"value": {"quantity": "adsorption energy of the whole precursor, which is negative where it binds", "eV": {"r²SCAN+rVV10": -6.32, "optB88-vdW": -5.66, "rev-vdW-DF2": -5.74}, "agreement": "The slab's 3 methods with dispersion agree on the sign, and span 0.66 eV, or 10% of r²SCAN+rVV10's value."}, "held_by": "bonding of its Mo to the face's Mo and bonding of its Cl to the face's Mo", "shortest_distances_Å": {"its Mo to the face's Mo": 2.63, "its Cl to the face's Mo": 2.45}, "height_of_its_Mo_above_the_undisturbed_layer's_highest_heavy_atom_Å": 0.0, "bader_charge_of_the_bound_molecule_e": -1.72}, "reactions": [{"sort": "scission of its Mo–Cl bond", "equation": "MoCl₅ → MoCl₄* + Cl*", "outcome": "Its products didn't keep their bonds as DFT relaxed them."}], "not_searched": ["No further reaction was searched, since in the learned potential the precursor reacts freely with the face itself."], "note_on_the_rates": "The bound precursor hardly leaves at these temperatures, so its metal is taken up however slowly it then reacts.", "rates": {"celsius": [250, 400, 550], "gas_pressure_Pa": 10, "log10_collisions_with_a_site_per_second": [4.1, 4.1, 4.0], "the_whole_molecule": {"vibrations": "estimated", "entropy_of_adsorption_J_per_mol_K_at_400_C_and_1_bar": -195, "desorption": {"log10_prefactor_per_second_at_400_C": 18.1, "arrhenius_activation_energy_eV_at_400_C": {"r²SCAN+rVV10": 6.18, "rev-vdW-DF2": 5.6, "optB88-vdW": 5.52}, "log10_rate_constant_per_second": {"r²SCAN+rVV10": [-41.5, -28.2, -19.8], "rev-vdW-DF2": [-36.0, -23.9, -16.3], "optB88-vdW": [-35.2, -23.3, -15.8], "spread": [6.3, 4.9, 4.0]}}, "log10_share_of_sites_taken_if_it_did_not_react": {"r²SCAN+rVV10": [0.0, 0.0, 0.0], "rev-vdW-DF2": [0.0, 0.0, 0.0], "optB88-vdW": [0.0, 0.0, 0.0], "spread": [0.0, 0.0, 0.0]}}}, "notes_on_the_results": {"doubts": ["No reaction with lasting products was found, which doesn't show that there is none."]}}, "run_times": ["annealing of the layer with the learned potential PET-MAD and D3(BJ), 2 runs (124 to 136 atoms): 391 to 411 s each on 16 vCPUs (AMD EPYC, Intel Xeon).", "search for the precursor's poses on the layer with the learned potential PET-MAD and D3(BJ), 2 runs (130 to 142 atoms): 674 to 1,029 s each on 16 vCPUs (AMD EPYC, Intel Xeon).", "search for the precursor's reaction in the layer with the learned potential PET-MAD and D3(BJ), 3 runs (130 to 142 atoms): 1,679 to 2,823 s each on 16 vCPUs (AMD EPYC, Intel Xeon).", "r²SCAN+rVV10 relaxation of a molecule in the DFT code, with the learned potential PET-MAD choosing the steps (6 atoms): 104 s on 8 vCPUs (AMD EPYC).", "r²SCAN+rVV10 single point of a molecule in the DFT code, with a search for lower electronic states (6 atoms): 59 s on 8 vCPUs (AMD EPYC).", "r²SCAN+rVV10 relaxation, with the learned potential PET-MAD choosing the steps, 10 runs (130 to 142 atoms): 382 to 2,404 s each on 32 vCPUs (AMD EPYC, Intel Xeon).", "anneals by molecular dynamics, and relaxations with a learned potential, and not DFT, 6 runs (130 to 142 atoms): 138 to 181 s each on one shared H100.", "r²SCAN+rVV10 relaxation, with the learned potential PET-MAD choosing the steps, 5 runs (124 to 136 atoms): 266 to 579 s each on 16 vCPUs (AMD EPYC, Intel Xeon).", "r²SCAN+rVV10 single point, with a search for lower electronic states, 2 runs (124 to 136 atoms): 1,019 to 1,591 s each on 16 vCPUs (AMD EPYC).", "r²SCAN+rVV10 single point, with a search for lower electronic states, 6 runs (130 to 142 atoms): 418 to 1,429 s each on 32 vCPUs (AMD EPYC, Intel Xeon).", "r²SCAN+rVV10 search for a saddle in the DFT code, with the learned potential PET-MAD choosing the steps, 3 runs (142 atoms): 1,521 to 2,498 s each on 32 vCPUs (Intel Xeon).", "rev-vdW-DF2 single point, with a search for lower electronic states, 2 runs (124 to 136 atoms): 478 to 583 s each on 16 vCPUs (AMD EPYC).", "optB88-vdW single point, with a search for lower electronic states, 2 runs (124 to 136 atoms): 504 to 528 s each on 16 vCPUs (AMD EPYC).", "rev-vdW-DF2 single point of a molecule in the DFT code, with a search for lower electronic states (6 atoms): 35 s on 8 vCPUs (AMD EPYC).", "optB88-vdW single point of a molecule in the DFT code, with a search for lower electronic states (6 atoms): 36 s on 8 vCPUs (AMD EPYC).", "rev-vdW-DF2 single point, with a search for lower electronic states, 6 runs (130 to 142 atoms): 290 to 691 s each on 32 vCPUs (AMD EPYC, Intel Xeon).", "optB88-vdW single point, with a search for lower electronic states, 6 runs (130 to 142 atoms): 334 to 1,599 s each on 32 vCPUs (AMD EPYC, Intel Xeon)."]}